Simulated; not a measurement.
{"formula": "Zr2Zn3Al3", "space_group": "Pmmm", "property": "electric field gradients and quadrupole couplings", "method": {"name": "r²SCAN", "program": "dft", "known_error": "In our tests on 74 crystals, 83 quadrupole couplings of various elements lay typically 10% from the measured ones, and within 25% four times in five, though small ones can be far off."}, "notes": ["The gradients are for atoms at rest. Vzz is the tensor's principal value of largest size. A coupling is the size of eQVzz/h, for the isotope's tabulated quadrupole moment Q (Stone, IAEA, INDC(NDS)-0833, 2021). A site's number counts its element's sites in the structure's order."], "caution": "Some of these results are doubtful; see the notes after them.", "values": {"sites": {"Zr": {"Vzz_1e21_V_per_m2": -0.83, "asymmetry": 0.9, "isotope": "91Zr", "quadrupole_coupling_size_MHz": 3.53, "highest_NQR_line_MHz": 0.949}, "Zn1": {"Vzz_1e21_V_per_m2": 4.66, "asymmetry": 0.06, "isotope": "67Zn", "quadrupole_coupling_size_MHz": 13.8, "highest_NQR_line_MHz": 4.13}, "Zn2": {"Vzz_1e21_V_per_m2": 4.79, "asymmetry": 0.22, "isotope": "67Zn", "quadrupole_coupling_size_MHz": 14.1, "highest_NQR_line_MHz": 4.2}, "Zn3": {"Vzz_1e21_V_per_m2": 5.19, "asymmetry": 0.21, "isotope": "67Zn", "quadrupole_coupling_size_MHz": 15.3, "highest_NQR_line_MHz": 4.55}, "Al1": {"Vzz_1e21_V_per_m2": 3.11, "asymmetry": 0.04, "Vzz_axis": "along b", "isotope": "27Al", "quadrupole_coupling_size_MHz": 11.0, "highest_NQR_line_MHz": 3.31}, "Al2": {"Vzz_1e21_V_per_m2": 2.97, "asymmetry": 0.01, "Vzz_axis": "along c", "isotope": "27Al", "quadrupole_coupling_size_MHz": 10.5, "highest_NQR_line_MHz": 3.16}}}, "structure": {"cell": {"a": 4.031, "b": 4.055, "c": 8.127}, "sites": [["Zr", "2q", 0, 0, 0.2515], ["Zn", "1b", 0.5, 0, 0], ["Zn", "1e", 0, 0.5, 0], ["Zn", "1g", 0, 0.5, 0.5], ["Al", "1d", 0.5, 0, 0.5], ["Al", "2t", 0.5, 0.5, 0.2436]], "relaxed_in": "r²SCAN", "starting_structure": "a calculated one, made by putting other elements into a structure from the Materials Project or the Crystallography Open Database and relaxing it with the learned potential PET-OMat"}, "ground_state": {"method": "r²SCAN", "program": "dft", "energy_above_hull_meV_per_atom": 0, "magnetic_order": "none"}, "notes_on_the_results": {"notes": ["By Löwdin's projections, Al1's p orbital along the axis of Vzz holds 0.71 electrons, and the two across it 0.89 each on average; Al2's p orbital along the axis of Vzz holds 0.81 electrons, and the two across it 0.92 each on average. These counts move charge from anions to cations, so they compare only between sites with like neighbours, and to about 0.03 electron. In our tests an imbalance of under 0.2 electron followed the gradient poorly.", "At Zr, Zn1, Zn2 and Zn3, a coarser mesh of k-points may change the gradient by up to a quarter, or by 0.04 × 10²¹ V/m² where it is small.", "Where the asymmetry is near 1, Vzz's sign and axis say little."]}, "run_times": {"this_property": ["r²SCAN single point with electric field gradients, 2 runs (8 atoms): 11 s (1,452 k-points) and 17 s (2,744 k-points) on 16 vCPUs (AMD EPYC).", "r²SCAN single point (8 atoms, 648 k-points): 18 s on 4 vCPUs (AMD EPYC).", "Together these used 8.7 vCPU-minutes."]}}